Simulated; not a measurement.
{"fragment": "Ni(C2H5)Cl", "formula": "NiC2H5Cl", "face": "Ni₂Al₃(10-11)", "about": "Part of a network of reactions for the thermal atomic layer deposition of Ni2Al3 on itself. The slab was cut from the crystal at rev-vdW-DF2's lattice (a = 4.023, c = 4.895 Å), and is 8.5 Å thick, with its lowest 56% of atoms held and Al outermost. In rev-vdW-DF2 it had the lowest surface energy of 27 endings of 9 low-index faces that aren't polar, each in its smallest cell, at chemical potentials midway between those of the film's equilibria with its two neighbouring solids. In rev-vdW-DF2's tests of this slab with Cl, CO and an adatom, a finer k-mesh than the energies' moved an energy of adsorption by up to 0.01 eV (0.9%), a wider cell (where the site was the same) by 0.01 eV (0.9%), and more held layers by 0.04 eV (2.9%), where the percentages are of those energies' mean size.", "method": "Plane-wave PAW DFT. rev-vdW-DF2 made the structures and vibrations, from starts that learned potentials proposed, and r²SCAN+rVV10, optB88-vdW and RPBE are single points on those structures. optB88-vdW is close kin to rev-vdW-DF2, so their agreement shows little, and RPBE has no dispersion, so it binds large fragments too weakly. A star marks what is adsorbed. Each fragment is alone in its cell on a clean face, where a film that grows is crowded and rough. Energies are electronic, with no zero-point energy unless they say so. The slab is Al60Ni30, with its lowest 50 atoms held, in a cell of 1.21 nm² by 25 Å, with a dipole correction. Its k-mesh is 2×2 shifted for structures and 3×3 for energies, which are extrapolated from a Gaussian smearing of 0.2 eV. Each energy had a search for lower electronic states. rev-vdW-DF2's also tested for a magnet, and the other methods have spin only where it found one. Free molecules and solids were relaxed in rev-vdW-DF2 too, in cells and meshes of their own, and each method has one cutoff for them and the slab. Atoms count as bonded within 1.22 times the sum of their covalent radii plus 0.1 Å, and hollows of different stacking aren't told apart. Wavenumbers are with the slab held still, so by the reduced mass the stretch of a bond to one of its atoms is too low, by up to about half where that atom is much the lighter.", "search": "The learned potential PET-MAD relaxed 112 starts, which were made by docking it at random sites. It then tried 64 changes to the lowest. Another learned potential relaxed 144 more starts. DFT relaxed 5 of the proposed structures.", "known_errors": ["Against 9 binding energies of H, O and small molecules on Ru, Rh and Ir, derived from measurements, the mean absolute error was 0.33 eV (29% of the mean size) in rev-vdW-DF2, 0.49 (43%) in r²SCAN+rVV10, 0.33 (29%) in optB88-vdW and 0.29 (25%) in RPBE. In rev-vdW-DF2, all of them were too strong. RPBE's error is mostly that of NH₃ and two alkanes, which it binds too weakly or not at all. In rev-vdW-DF2, 7 differences between them of over 0.2 eV (0.61 on average) were 25% off, and 100% had the right sign. So rev-vdW-DF2 missed our pass mark (0.2 eV and 25%, with differences under 50% off and 85% right in sign). Trends between faces are barely tested. No measured case had a halogen, a precursor or a large ligand, or was on Mo or a compound.", "In all 26 whole reactions that were checked against tabulated enthalpies (of metal halides, carbonyls and RuO₄), all four methods put the way from the gaseous precursor to the film too far uphill, by a mean 1.6 to 1.9 eV a molecule (47% to 57% of the mean size). Their spread doesn't show this error, and how it's shared among the steps is unknown.", "A random 75 early fragments were searched again, about three times as hard and from another seed. In rev-vdW-DF2 that found a state over 0.1 eV lower (3% of a mean formation energy) in 6 of them, by at most 0.8 eV. The larger ones among them had had about 50 to 65 starts on PET-MAD, where later ones have 112."], "first_starts_that_became_something_else_on_PET-MAD": {"NiCl* + C2H5*": 1, "Ni(C2H5)* + Cl*": 1}, "formation_energy_eV": {"reaction": "Ni(solid) + 2 CH4(g) + HCl(g) → Ni(C2H5)Cl* + 2 H2(g)", "rev-vdW-DF2": -1.42, "r²SCAN+rVV10": -1.42, "optB88-vdW": -1.58, "RPBE": -0.62, "range": "0.96 eV, 76% of their mean size (0.16 eV without RPBE)", "signs": "agree"}, "in_rev-vdW-DF2": {"bonded": "Ni to 4 Al; C to 1 Al; Cl to 1 Al", "bonds_to_the_slab_Å": {"Ni1–Al(s)": [2.34, 2.36, 2.37, 2.37], "C2–Al(s)": [2.08], "Cl9–Al(s)": [2.33]}, "own_bonds_Å": {"Ni1–C2": 2.3, "C2–H3": 1.11, "C2–H4": 1.13, "C2–C5": 1.53, "C5–H6": 1.1, "C5–H7": 1.11, "C5–H8": 1.1, "Ni1–Cl9": 2.35}, "bader_charge_e": -2.8, "bader_charges_e": {"Ni1": -1.38, "C2": -0.6, "H3": -0.01, "H4": -0.04, "C5": 0.03, "H6": 0.0, "H7": -0.04, "H8": -0.02, "Cl9": -0.75}, "work_function_eV": {"clean": 3.87, "with_it": 4.11}, "largest_move_of_a_slab_atom_Å": 0.41, "poses_and_their_eV_above_it_on_the_structures_mesh": [["Ni to 4 Al; C to 1 Al; Cl to 1 Al", 0.0], ["Ni to 4 Al; C to 1 Al; Cl to 1 Al", 0.06], ["Ni to 4 Al; Cl to 1 Al", 0.2]], "structure_Å": "Ni1 0.00 0.00 1.45; C2 -1.09 -1.81 2.37; H3 -2.17 -1.84 2.59; H4 -0.76 -0.90 2.96; C5 -0.36 -3.02 2.97; H6 -0.47 -3.09 4.06; H7 -0.75 -3.97 2.55; H8 0.72 -2.99 2.74; Cl9 1.09 1.76 2.55; Al(s) -1.54 0.91 -0.10; Al(s) 1.54 -0.93 -0.10; Al(s) 1.05 1.74 0.23; Al(s) -1.05 -1.75 0.29"}, "run_times": ["a search for a fragment's poses with the learned potential PET-MAD (99 atoms): 755 s on 16 vCPUs (Intel Xeon).", "relaxations with a learned potential, and not DFT (99 atoms): 31 s on one shared H100.", "rev-vdW-DF2 relaxation of a slab, 6 runs (90 to 99 atoms): 31 to 464 s each on 16 vCPUs (AMD EPYC, Intel Xeon).", "rev-vdW-DF2 single point on a slab, with a search for lower electronic states, 3 runs (90 to 99 atoms): 43 to 650 s each on 16 vCPUs (AMD EPYC, Intel Xeon).", "r²SCAN+rVV10 single point on a slab, with a search for lower electronic states, 2 runs (90 to 99 atoms): 135 to 205 s each on 16 vCPUs (AMD EPYC, Intel Xeon).", "optB88-vdW single point on a slab, with a search for lower electronic states, 2 runs (90 to 99 atoms): 32 to 91 s each on 16 vCPUs (AMD EPYC, Intel Xeon).", "RPBE single point on a slab, with a search for lower electronic states, 2 runs (90 to 99 atoms): 42 to 53 s each on 16 vCPUs (AMD EPYC, Intel Xeon).", "rev-vdW-DF2 force constants of an adsorbate by finite differences in the DFT code, 2 runs (99 atoms): 675 to 710 s each on 16 vCPUs (Intel Xeon)."]}